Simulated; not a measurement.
{"formula": "KCuZrSe3", "space_group": "Cmcm", "property": "refractive index and optical absorption", "method": {"name": "r²SCAN by independent particles, moved to HSE06's gap, without excitons, local fields, phonons or spin–orbit coupling", "program": "dft", "known_error": "In our tests on 54 crystals with direct gaps over 1.2 eV, it missed the refractive index measured below the gap by 3% on average, while Abbe numbers were about a quarter too high, and absorption near the edge was often only half the measured."}, "notes": ["The onsets share the error of HSE06's gap. In our tests on nine compounds of Cu with an early transition metal, HSE06 was usually too wide, by 0.3 eV on average, and in two such oxides of Ag it was within 0.25.", "The remaining notes are on the crystal's structure and ground state.", "r²SCAN puts Cu's and Ag's filled d levels too high, so such a compound's gap is typically 0.6 to 1.1 eV too narrow, and can close."], "caution": "Some of these results are doubtful; see the notes after them.", "values": {"refractive_index_at_long_wavelengths": 2.89, "electronic_permittivity": 8.35, "refractive_index_at_589_nm": 3.48, "refractive_index_at_589_nm_by_polarisation": {"along a": 3.86, "along b": 2.7, "along c": 3.77}, "birefringence_at_long_wavelengths": 0.594, "birefringence_at_589_nm": 1.162, "abbe_number": null, "onset_of_direct_absorption_at_1_per_μm_eV": 1.06, "onset_above_band_gap_eV": 0.05, "onset_of_direct_absorption_at_10_per_μm_eV": 2.14, "direct_absorption_at_589_nm_per_μm": 8.5, "efficiency_of_an_ideal_solar_cell_0.5_μm_thick_by_direct_absorption_percent": 29.6}, "structure": {"cell": {"a": 3.898, "b": 14.682, "c": 10.206}, "sites": [["K", "4c", 0, 0.2519, 0.25], ["Cu", "4c", 0, 0.5328, 0.25], ["Zr", "4a", 0, 0, 0], ["Se", "4c", 0, 0.9328, 0.25], ["Se", "8f", 0, 0.3765, 0.5541]], "relaxed_in": "r²SCAN", "starting_structure": "a calculated one from the Materials Project"}, "ground_state": {"method": "r²SCAN", "program": "dft", "energy_above_hull_meV_per_atom": 0, "magnetic_order": "none"}, "notes_on_the_results": {"notes": ["Every transition is moved up by 0.51 eV, which makes the least direct gap 1.02 eV, as in HSE06. That is also its band gap.", "The transition across r²SCAN's least direct gap, at Γ, is weak: its Kane energy 2|p|²/m is 0.19 eV, as a mean over polarisations (0.56 along a, 0.00 along b and 0.00 along c). The first transition at that point whose mean Kane energy is 1 eV or more lies 1.12 eV higher.", "Some polarisation reaches 1 per μm at 1.03 eV, and at 1.79 eV all of them do, a spread of 0.76 eV. By axis, it is first reached at 1.03 eV along a, 1.70 eV along b and 1.79 eV along c.", "Up to 8 eV, the mean ε₂, smoothed, has peaks of 1.5 at 1.2 eV, 13 at 3.0 eV and 8.1 at 5.9 eV.", "Light of 589 nm lies above the direct gap, so the index there is the real part of a complex one, which we haven't tested and which can change fast with the wavelength. The mean index rises by 0.4078 from 656 to 486 nm, for an Abbe number of 6.1, which doesn't count, since the crystal absorbs at or near those wavelengths.", "Sunlight (AM1.5G) offers 47.4 mA/cm² above the band gap of 1.01 eV, of which a film 500 nm thick on a mirror, with no reflection at its front, absorbs 44.4. With only the radiative loss of a perfect absorber with that gap, a film's efficiency would be 29.6%."]}, "run_times": {"this_property": ["HSE06 single point with band energies (12 atoms, 81 k-points, bands at 5 k-points): 55 s on 16 vCPUs (AMD EPYC).", "r²SCAN single point with independent-particle optics, 2 runs (12 atoms, 120 k-points): 27 s (1 k-point for the optics, 29 empty bands) and 14 min (64 empty bands) on 4 vCPUs (AMD EPYC).", "Together these used 74 vCPU-minutes."]}}